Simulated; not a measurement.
{"formula": "BiCuO2", "space_group": "C2/m", "property": "electric field gradients and quadrupole couplings", "method": {"name": "r²SCAN", "program": "dft", "known_error": "In our tests on 74 crystals, 83 quadrupole couplings of various elements lay typically 10% from the measured ones, and within 25% four times in five, though small ones can be far off."}, "notes": ["The gradients are for atoms at rest. Vzz is the tensor's principal value of largest size. A coupling is the size of eQVzz/h, for the isotope's tabulated quadrupole moment Q (Stone, IAEA, INDC(NDS)-0833, 2021, and for Bi arXiv:2503.19488). A site's number counts its element's sites in the structure's order. The gradients are calculated with harder PAW data than usual, which can change the gradients at elements other than Bi by about a tenth.", "Spin–orbit coupling is left out, which can move the gradients at and beside Bi. In our tests it moved some heavy elements' by next to nothing, and Bi's in Bi₂Se₃ by over half.", "The remaining notes are on the crystal's structure and ground state.", "r²SCAN binds monovalent Cu in oxides too weakly against divalent Cu and the metal, by about 0.1 eV for each Cu atom in our test against measurement. So it makes Cu₂O unstable against CuO and Cu, though the real one is stable.", "r²SCAN puts Cu's and Ag's filled d levels too high, so such a compound's gap is typically 0.8 to 1.5 eV too narrow, and can close.", "With spin–orbit coupling a gap in r²SCAN is usually too narrow, so it needn't be nearer the real one than the gap without."], "caution": "The crystal's structure or ground state is in some doubt; see the notes after the results.", "values": {"sites": {"Bi": {"Vzz_1e21_V_per_m2": -37.7, "asymmetry": 0.4, "Vzz_axis": "at 18° to its shortest bond (to O)", "isotope": "209Bi", "quadrupole_coupling_size_MHz": 385, "highest_NQR_line_MHz": 63.3}, "Cu1": {"Vzz_1e21_V_per_m2": -9.24, "asymmetry": 0.15, "isotope": "63Cu", "quadrupole_coupling_size_MHz": 49.2, "highest_NQR_line_MHz": 24.7}, "Cu2": {"Vzz_1e21_V_per_m2": -10.0, "asymmetry": 0.25, "isotope": "63Cu", "quadrupole_coupling_size_MHz": 53.3, "highest_NQR_line_MHz": 26.9}, "O1": {"Vzz_1e21_V_per_m2": -7.0, "asymmetry": 0.03, "isotope": "17O", "quadrupole_coupling_size_MHz": 4.34, "highest_NQR_line_MHz": 1.3}, "O2": {"Vzz_1e21_V_per_m2": 5.21, "asymmetry": 0.73, "isotope": "17O", "quadrupole_coupling_size_MHz": 3.22, "highest_NQR_line_MHz": 0.891}}}, "structure": {"cell": {"a": 11.408, "b": 3.594, "c": 6.799, "beta": 99.35}, "sites": [["Bi", "4i", 0.2442, 0, 0.7363], ["Cu", "2a", 0, 0, 0], ["Cu", "2d", 0, 0.5, 0.5], ["O", "4i", 0.1515, 0, 0.1294], ["O", "4i", 0.3415, 0, 0.4897]], "relaxed_in": "r²SCAN", "starting_structure": "a calculated one from the Alexandria database"}, "ground_state": {"method": "r²SCAN", "program": "dft", "energy_above_hull_meV_per_atom": 100, "magnetic_order": "none"}, "notes_on_the_results": {"notes": ["By Löwdin's projections, Bi's p orbital along the axis of Vzz holds 0.67 electrons, and the two across it 0.53 each on average. These counts move charge from anions to cations, so they compare only between sites with like neighbours, and to about 0.03 electron. In our tests an imbalance of under 0.2 electron followed the gradient poorly.", "The remaining notes are on the crystal's structure and ground state.", "Another structure of this formula, one from the Materials Project in space group P2_1/m, lies 51 meV per atom below the crystal."]}, "run_times": {"this_property": ["r²SCAN single point with electric field gradients (8 atoms, 324 k-points, 800 eV cutoff): 35 s on 4 vCPUs (AMD EPYC).", "r²SCAN single point (8 atoms, 324 k-points): 16 s on 4 vCPUs (AMD EPYC).", "Together these used 3.4 vCPU-minutes."]}}